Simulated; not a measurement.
{"material": "amorphous SiO₂/largely crystalline HfO₂ with an oxide layer of Pa", "family": "dipole layers between amorphous silica and largely crystalline hafnia", "design": {"dopant": "Pa", "codopant": null, "share": 50}, "added_cations_1e14_per_cm2": {"Pa": 7.26}, "method": "Learned potentials made this structure. NEP89 quenched the two films, and PET-MAD relaxed them, and then, with every mass set to 25 u, melted the middle of the stack at 5000 K, held it at 3200 K for 4.5 ps, cooled it to 1400 K in 9 ps and then to 100 K, and relaxed it. r²SCAN at 500 eV (PAW, Γ point, dipole correction) then relaxed it for up to 12 steps, towards 0.12 eV/Å. Atoms tagged 0 stayed where the potentials put them, and those tagged 2 moved as one body. The undoped stacks' and crystalline oxides' values were calculated beforehand in the DFT code, with the same PAW files. A threshold shift is the vacuum step of a blank, which is the same stack with a layer of HfO₂, less this stack's.", "check_against_measurements": "This method missed its check: for six elements, differences between mean shifts were 0.32 V off, where 0.25 was allowed and predicting no change gives 0.44. That supports a large change's direction, and not its size. The other quantities are unchecked. No measured shift was compared for Pa.", "limits": "There is no silicon channel, gate metal or fixed charge, and the layer was put at the interface by hand. The potentials have no explicit long-range electrostatics. PET-MAD's energies favour large dipoles more than r²SCAN's do, so it probably exaggerates differences between layers. The slab's free faces can set its gap. The melt's height is fixed by an assumed volume for each oxide, which the added thickness mostly repeats.", "note": "This is one small glass. Its step scatters from glass to glass by 0.6 to 1.2 V, depending on the layer, so only the mean of many is a prediction. A state's shares are as the DFT code divides it among the atoms, and another division would give other shares.", "zero_of_the_shifts": "The blank only adds HfO₂ to HfO₂, which should shift nothing, yet its vacuum step lies 0.26 ± 0.05 V from that of the stack with no layer, for an unknown cause. So the zero of these shifts is unsure by about that much, and those from the blank were mostly more negative than the measured ones.", "threshold_shift_of_all_cells_V": {"mean": -0.263, "standard_error": 0.056, "cells": 127, "mean_from_the_stack_with_no_layer": 0.001}, "r2SCAN": {"vacuum_step_hafnia_less_silica_eV": -2.05, "slab_gap_eV": 2.709, "highest_filled_state_shares": {"O": 0.94, "Si": 0.03, "Hf": 0.0, "Pa": 0.02}, "lowest_empty_state_shares": {"O": 0.11, "Si": 0.0, "Hf": 0.01, "Pa": 0.88}, "threshold_shift_V": 0.622, "largest_force_left_eV_per_angstrom": 0.102, "dopants": {"Pa": {"effective_coordination_number": 5.59, "oxygen_bond_angstrom": 2.186, "share_of_its_oxygens_on_Si": 0.45, "share_of_its_oxygens_on_Hf": 0.61}}, "Si_O_Si_bridges": 38, "oxygens_on_one_Si": 20, "O_O_bonds": 0}, "structure_from_the_learned_potentials": {"cell_angstrom": [10.5, 10.5, 30.0], "elements": "O Si Si Si O O O Si O O O Si Si O Si O Si Si Si O Si O O Si O O O Si Si O O O O O Si O O Si O O Si O O O O Si O O Si O O O O Si O Si O O O Si Si O O Si O O O O O O O O O O O O O O O Hf O O O Hf O O O Hf O O Hf O Hf O O O O Hf O O O Hf O O Hf O O Hf Hf Hf O O O Hf O Hf O O O O O Hf Hf Hf Hf O O O Hf Hf O O Hf O O O Hf Hf Hf O Hf O O O O Pa O Pa O Pa O Pa O O O Pa O O O O O Pa O O Pa O O O O O O Pa", "tags": "0011110000011011100100011010011000111010011111001101010011111000110111101221211111121212122121112112222112212112212122121212211112221222112122211111111111111111111111111111", "positions_angstrom": [[3.377, 3.662, 5.958], [4.443, 4.417, 6.942], [6.985, 6.375, 9.123], [7.273, 2.8, 16.418], [6.051, 5.37, 9.938], [1.657, 7.674, 12.32], [4.053, 10.207, 8.407], [3.452, 9.07, 7.404], [10.32, 10.194, 5.772], [0.429, 7.787, 7.055], [9.6, 4.135, 7.27], [10.035, 5.733, 15.229], [4.812, 10.156, 9.885], [0.727, 4.237, 5.314], [6.15, 1.983, 11.205], [4.895, 0.878, 11.049], [0.461, 7.126, 11.362], [1.226, 7.245, 8.403], [0.24, 4.218, 8.388], [8.007, 8.746, 15.78], [5.361, 7.169, 6.886], [0.87, 9.965, 8.227], [9.397, 2.346, 5.281], [8.094, 7.699, 11.59], [0.735, 1.277, 10.072], [4.699, 8.564, 6.5], [7.578, 1.247, 11.035], [9.644, 3.925, 5.683], [10.428, 0.563, 8.902], [6.679, 9.157, 18.726], [9.091, 10.32, 9.486], [4.219, 6.012, 6.819], [7.773, 5.666, 7.914], [6.551, 6.678, 5.894], [1.076, 1.851, 11.545], [5.916, 2.838, 9.855], [10.09, 3.748, 9.752], [0.819, 9.331, 6.726], [8.394, 9.093, 20.86], [2.749, 7.837, 8.242], [1.814, 3.294, 6.161], [8.024, 7.136, 10.055], [1.54, 0.548, 12.409], [6.589, 3.575, 15.186], [6.171, 2.856, 12.537], [3.179, 3.878, 12.385], [6.019, 4.172, 6.549], [0.948, 5.666, 8.5], [7.717, 10.301, 10.341], [6.382, 9.996, 9.447], [9.992, 1.498, 7.648], [9.644, 7.785, 11.965], [1.41, 1.772, 5.751], [4.998, 4.153, 9.845], [2.364, 9.515, 6.276], [7.235, 5.285, 6.404], [0.308, 5.503, 11.478], [2.509, 5.148, 13.101], [0.727, 7.714, 9.877], [9.9, 4.151, 11.318], [5.103, 6.885, 15.519], [4.112, 3.984, 8.467], [5.928, 7.349, 8.414], [10.37, 1.303, 6.067], [3.72, 2.992, 13.657], [10.382, 2.801, 12.117], [1.483, 3.366, 7.759], [7.627, 9.242, 11.556], [3.975, 9.122, 10.814], [8.368, 4.391, 11.664], [4.226, 4.394, 11.251], [8.346, 4.826, 5.288], [8.894, 2.726, 16.401], [3.404, 5.306, 22.902], [10.403, 0.055, 22.898], [3.452, 6.787, 15.766], [6.902, 7.834, 22.711], [1.391, 10.32, 17.399], [5.165, 6.537, 21.028], [3.554, 7.726, 20.579], [5.308, 3.795, 20.21], [10.275, 0.17, 15.432], [3.867, 8.004, 13.493], [10.404, 3.832, 24.287], [1.652, 1.462, 21.057], [8.652, 2.538, 24.659], [8.751, 1.394, 21.054], [1.653, 1.169, 23.181], [1.905, 2.254, 16.209], [5.152, 7.791, 24.667], [3.404, 3.831, 24.284], [5.229, 9.064, 20.84], [5.155, 1.168, 23.181], [8.635, 6.596, 21.067], [1.895, 8.863, 14.826], [1.513, 3.944, 20.822], [3.402, 2.58, 22.698], [8.817, 10.42, 19.443], [6.989, 3.705, 17.833], [1.657, 4.979, 24.718], [3.403, 0.053, 22.895], [8.653, 6.424, 23.198], [1.652, 2.538, 24.652], [8.636, 3.802, 20.245], [0.032, 1.613, 16.731], [8.654, 10.235, 24.715], [10.404, 5.308, 22.906], [6.895, 7.802, 20.526], [10.402, 9.088, 24.294], [1.722, 0.283, 19.357], [0.084, 6.238, 19.221], [5.153, 2.537, 24.653], [10.396, 2.584, 22.7], [6.754, 9.876, 16.834], [5.154, 4.978, 24.717], [10.238, 7.795, 20.534], [10.394, 7.835, 22.712], [8.651, 7.792, 24.673], [9.326, 6.156, 16.66], [6.902, 2.582, 22.699], [4.639, 10.361, 17.445], [8.653, 1.171, 23.184], [6.924, 2.559, 20.597], [5.156, 6.42, 23.195], [6.905, 3.83, 24.286], [6.906, 1.094, 19.284], [3.152, 9.398, 19.49], [3.079, 4.297, 18.929], [5.063, 0.053, 19.524], [3.403, 9.087, 24.29], [6.905, 5.307, 22.903], [1.654, 10.234, 24.712], [10.466, 2.808, 20.589], [5.152, 10.233, 24.713], [1.651, 7.792, 24.665], [8.655, 4.98, 24.719], [2.078, 6.718, 14.176], [3.286, 2.972, 20.555], [6.904, 9.086, 24.293], [1.682, 7.093, 21.031], [1.654, 6.421, 23.195], [6.904, 0.053, 22.898], [3.401, 7.831, 22.71], [5.812, 6.237, 16.83], [9.035, 4.89, 14.337], [3.008, 9.556, 12.716], [9.464, 8.45, 18.528], [9.957, 8.821, 16.416], [3.429, 1.525, 19.161], [3.164, 9.238, 16.372], [2.303, 2.882, 11.455], [7.043, 4.759, 13.328], [5.52, 5.967, 14.287], [5.34, 8.507, 15.784], [3.695, 0.281, 14.807], [3.946, 2.319, 15.616], [0.294, 9.729, 20.224], [6.431, 1.382, 16.371], [8.685, 0.147, 17.425], [7.261, 6.774, 12.568], [1.404, 7.583, 17.24], [1.749, 5.631, 17.836], [4.179, 4.0, 16.691], [5.144, 1.421, 21.102], [8.847, 5.144, 18.524], [3.642, 6.795, 18.713], [1.08, 5.217, 15.603], [0.027, 7.156, 14.587], [7.049, 6.248, 19.091], [10.453, 1.503, 18.916], [0.137, 4.017, 18.133], [5.185, 5.136, 18.44]]}, "structure_after_r2SCAN": {"cell_angstrom": [10.5, 10.5, 30.0], "elements": "O Si Si Si O O O Si O O O Si Si O Si O Si Si Si O Si O O Si O O O Si Si O O O O O Si O O Si O O Si O O O O Si O O Si O O O O Si O Si O O O Si Si O O Si O O O O O O O O O O O O O O O Hf O O O Hf O O O Hf O O Hf O Hf O O O O Hf O O O Hf O O Hf O O Hf Hf Hf O O O Hf O Hf O O O O O Hf Hf Hf Hf O O O Hf Hf O O Hf O O O Hf Hf Hf O Hf O O O O Pa O Pa O Pa O Pa O O O Pa O O O O O Pa O O Pa O O O O O O Pa", "tags": "0011110000011011100100011010011000111010011111001101010011111000110111101221211111121212122121112112222112212112212122121212211112221222112122211111111111111111111111111111", "positions_angstrom": [[3.377, 3.662, 5.958], [4.443, 4.417, 6.942], [6.982, 6.37, 9.124], [7.467, 2.614, 16.308], [6.036, 5.381, 9.952], [1.68, 7.556, 12.312], [4.053, 10.207, 8.407], [3.452, 9.07, 7.404], [10.32, 10.194, 5.772], [0.429, 7.787, 7.055], [9.6, 4.135, 7.27], [10.134, 5.436, 15.18], [4.837, 10.152, 9.858], [0.727, 4.237, 5.314], [6.213, 1.968, 11.108], [4.935, 0.915, 10.946], [0.454, 7.082, 11.347], [1.226, 7.245, 8.403], [0.24, 4.218, 8.388], [8.081, 8.43, 15.634], [5.361, 7.169, 6.886], [0.87, 9.965, 8.227], [9.397, 2.346, 5.281], [8.124, 7.664, 11.618], [0.723, 1.236, 10.096], [4.699, 8.564, 6.5], [7.619, 1.196, 10.996], [9.644, 3.925, 5.683], [10.428, 0.563, 8.902], [6.708, 8.87, 18.486], [9.107, 10.262, 9.467], [4.219, 6.012, 6.819], [7.773, 5.666, 7.914], [6.551, 6.678, 5.894], [1.114, 1.738, 11.568], [6.03, 2.858, 9.774], [10.153, 3.691, 9.757], [0.819, 9.331, 6.726], [8.498, 8.862, 20.63], [2.749, 7.837, 8.242], [1.814, 3.294, 6.161], [8.031, 7.09, 10.089], [1.541, 0.405, 12.415], [6.884, 3.52, 15.123], [6.237, 2.818, 12.462], [3.285, 3.665, 12.373], [6.019, 4.172, 6.549], [0.948, 5.666, 8.5], [7.738, 10.24, 10.32], [6.4, 9.935, 9.435], [9.992, 1.498, 7.648], [9.684, 7.81, 11.974], [1.41, 1.772, 5.751], [5.041, 4.124, 9.811], [2.364, 9.515, 6.276], [7.235, 5.285, 6.404], [0.297, 5.469, 11.498], [2.549, 4.922, 13.054], [0.722, 7.7, 9.883], [9.957, 4.076, 11.313], [5.147, 6.592, 15.394], [4.112, 3.984, 8.467], [5.928, 7.349, 8.414], [10.37, 1.303, 6.067], [3.837, 2.788, 13.643], [10.48, 2.76, 12.149], [1.483, 3.366, 7.759], [7.623, 9.197, 11.558], [4.016, 9.138, 10.838], [8.403, 4.291, 11.586], [4.276, 4.248, 11.232], [8.346, 4.826, 5.288], [9.082, 2.488, 16.266], [3.513, 5.053, 22.664], [10.512, -0.198, 22.661], [3.507, 6.479, 15.708], [7.011, 7.58, 22.474], [1.481, 10.03, 17.18], [5.245, 6.294, 20.776], [3.661, 7.493, 20.339], [5.403, 3.531, 20.042], [10.353, -0.116, 15.19], [3.839, 7.808, 13.508], [10.512, 3.579, 24.05], [1.765, 1.228, 20.812], [8.761, 2.286, 24.421], [8.87, 1.137, 20.796], [1.762, 0.916, 22.944], [2.024, 1.995, 16.093], [5.261, 7.538, 24.429], [3.513, 3.578, 24.047], [5.291, 8.838, 20.618], [5.264, 0.915, 22.944], [8.739, 6.348, 20.771], [1.909, 8.617, 14.868], [1.663, 3.703, 20.662], [3.511, 2.327, 22.46], [8.97, 10.18, 19.21], [7.202, 3.433, 17.8], [1.766, 4.726, 24.481], [3.512, -0.2, 22.658], [8.762, 6.171, 22.961], [1.761, 2.285, 24.414], [8.715, 3.579, 20.2], [0.176, 1.312, 16.491], [8.762, 9.982, 24.478], [10.513, 5.055, 22.668], [6.979, 7.598, 20.292], [10.511, 8.835, 24.056], [1.83, 0.029, 19.139], [0.215, 6.042, 19.056], [5.262, 2.284, 24.416], [10.505, 2.331, 22.463], [6.862, 9.651, 16.629], [5.263, 4.724, 24.479], [10.364, 7.597, 20.337], [10.503, 7.582, 22.475], [8.759, 7.539, 24.436], [9.439, 5.827, 16.616], [7.011, 2.328, 22.461], [4.76, 10.24, 17.174], [8.762, 0.918, 22.946], [7.056, 2.285, 20.352], [5.264, 6.167, 22.957], [7.014, 3.578, 24.049], [7.024, 0.8, 19.034], [3.274, 9.1, 19.086], [3.177, 4.036, 18.704], [5.166, -0.177, 19.28], [3.512, 8.834, 24.053], [7.014, 5.054, 22.666], [1.763, 9.981, 24.475], [10.599, 2.595, 20.316], [5.261, 9.98, 24.476], [1.759, 7.539, 24.428], [8.764, 4.726, 24.482], [2.153, 6.501, 14.083], [3.394, 2.71, 20.363], [7.012, 8.833, 24.055], [1.806, 6.863, 20.802], [1.762, 6.168, 22.958], [7.013, -0.2, 22.661], [3.51, 7.578, 22.472], [5.886, 5.874, 16.643], [9.183, 4.66, 14.195], [3.011, 9.398, 12.714], [9.622, 8.277, 18.34], [10.056, 8.561, 16.175], [3.539, 1.246, 18.967], [3.243, 8.849, 16.388], [2.408, 2.674, 11.455], [7.157, 4.632, 13.269], [5.486, 5.745, 14.101], [5.378, 8.201, 15.729], [3.746, -0.038, 14.69], [4.097, 1.905, 15.537], [0.482, 9.484, 20.092], [6.612, 1.21, 16.147], [8.782, -0.136, 17.186], [7.398, 6.705, 12.654], [1.496, 7.331, 17.135], [1.784, 5.383, 17.752], [4.54, 3.474, 16.668], [5.273, 1.152, 20.864], [8.902, 4.963, 18.549], [3.724, 6.497, 18.507], [1.165, 4.924, 15.578], [0.098, 6.883, 14.551], [7.082, 6.027, 18.894], [10.589, 1.191, 18.671], [0.154, 3.746, 18.302], [5.262, 4.848, 18.305]]}, "run_times": ["melt and quench of 2 cells with the learned potential PET-MAD, 64 runs (172 atoms): 2,159 to 5,336 s each on 4 vCPUs (AMD EPYC, Intel Xeon).", "r²SCAN relaxation, 128 runs (172 atoms): 265 to 5,356 s each on 16 vCPUs (AMD EPYC, Intel Xeon).", "HSE06 single point, 4 runs (172 atoms): 489 to 1,378 s each on 16 vCPUs (AMD EPYC, Intel Xeon)."]}